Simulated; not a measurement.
{"formula": "ScRu3C", "space_group": "Pm-3m", "property": "surface energy and work function", "of": {"face": "(1 1 0)", "termination": "half a plane of Ru, with ScRuC at 1.43 Å beneath it as cut"}, "method": {"name": "r²SCAN on a slab", "program": "dft", "known_error": "In our r²SCAN tests, work functions were 0.2 eV too low on average and up to 0.7 (37 faces of 16 crystals), and five elements' mean surface energies within 21% of measurement; compounds' are untested."}, "notes": ["The surface stress is rough: in our test on one face of a metal, it went from 0.8 to 1.9 N/m with the mesh and the thickness.", "The cut leaves half of one plane on each side, and a face that ends in a whole plane can have very different values.", "The cut breaks 25.8 Ru–Ru (2.87 Å), 25.8 Sc–Ru (2.87 Å) and 8.6 Ru–C (2.03 Å) bonds per nm², for the two new faces together.", "The slab is bare and stoichiometric. A learned potential (PET-OMat) chose its cut and starting positions, from which r²SCAN relaxed it. A reconstruction may have been missed, and no other thickness was tried."], "structure": {"cell": {"a": 4.056}, "sites": [["Sc", "1a", 0, 0, 0], ["Ru", "3c", 0, 0.5, 0.5], ["C", "1b", 0.5, 0.5, 0.5]], "relaxed_in": "r²SCAN", "starting_structure": "a calculated one from the Materials Project", "slab": {"atoms": 50, "thickness_A": 14.3, "surface_cell": {"a": 5.74, "b": 8.11, "gamma": 90.0}}}, "values": {"surface_energy_J_per_m2": 2.67, "work_function_eV": 4.35, "tensile_surface_stress_averaged_over_directions_N_per_m": 1.8, "outer_atoms_move_out_from_slab_middle_A": {"Ru": -0.2}}, "ground_state": {"method": "r²SCAN", "program": "dft", "energy_above_hull_meV_per_atom": 0, "magnetic_order": "none"}, "notes_on_the_results": {"notes": ["Another cut of this face gives 2.67 J/m², as the mean of its two sides."]}, "run_times": {"this_property": ["The learned potential PET-OMat, first guess at the structure, which DFT may not use (5 atoms): 8 s on 4 vCPUs (Intel Xeon).", "The learned potential PET-OMat, screening and relaxations of candidate slabs, 3 runs (at most 112 atoms): from 34 s (1 face) to 97 s (7 faces) on 16 vCPUs (AMD EPYC), summing to 2.8 min.", "r²SCAN relaxation in a fixed cell, 5 runs (cell with vacuum): from 19 s (20 atoms, 81 k-points, 5 steps) to 94 s (60 atoms, 28 k-points, 7 steps) on 16 vCPUs (AMD EPYC), summing to 4.3 min.", "r²SCAN single point, 7 runs: from 30 s (20 atoms, 196 k-points, cell with vacuum) to 95 s (60 atoms, 60 k-points, cell with vacuum) on 16 vCPUs (AMD EPYC), summing to 5.4 min.", "r²SCAN single point, 3 runs (5 atoms): from 15 s (3,136 k-points) to 54 s (3,220 k-points) on 4 vCPUs (AMD EPYC), summing to 98 s.", "Together these used 3.4 vCPU-hours.", "These runs were for 5 cuts of its faces together."]}}